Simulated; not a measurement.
{"material": "amorphous SiO₂/largely crystalline HfO₂ with an oxide layer of 75% Ta and 25% V", "family": "dipole layers between amorphous silica and largely crystalline hafnia", "design": {"dopant": "Ta", "codopant": "V", "share": 25}, "added_cations_1e14_per_cm2": {"Ta": 5.44, "V": 1.81}, "method": "Learned potentials made this structure. NEP89 quenched the two films, and PET-MAD relaxed them, and then, with every mass set to 25 u, melted the middle of the stack at 5000 K, held it at 3200 K for 4.5 ps, cooled it to 1400 K in 9 ps and then to 100 K, and relaxed it. r²SCAN at 500 eV (PAW, Γ point, dipole correction) then relaxed it for up to 12 steps, towards 0.12 eV/Å. Atoms tagged 0 stayed where the potentials put them, and those tagged 2 moved as one body. The undoped stacks' and crystalline oxides' values were calculated beforehand in the DFT code, with the same PAW files. A threshold shift is the vacuum step of a blank, which is the same stack with a layer of HfO₂, less this stack's.", "check_against_measurements": "This method missed its check: for six elements, differences between mean shifts were 0.32 V off, where 0.25 was allowed and predicting no change gives 0.44. That supports a large change's direction, and not its size. The other quantities are unchecked. No measured shift was compared for V.", "limits": "There is no silicon channel, gate metal or fixed charge, and the layer was put at the interface by hand. The potentials have no explicit long-range electrostatics. PET-MAD's energies favour large dipoles more than r²SCAN's do, so it probably exaggerates differences between layers. The slab's free faces can set its gap. The melt's height is fixed by an assumed volume for each oxide, which the added thickness mostly repeats.", "note": "This is one small glass. Its step scatters from glass to glass by 0.6 to 1.2 V, depending on the layer, so only the mean of many is a prediction. A state's shares are as the DFT code divides it among the atoms, and another division would give other shares.", "zero_of_the_shifts": "The blank only adds HfO₂ to HfO₂, which should shift nothing, yet its vacuum step lies 0.26 ± 0.05 V from that of the stack with no layer, for an unknown cause. So the zero of these shifts is unsure by about that much, and those from the blank were mostly more negative than the measured ones. This layer's mean shift is negative from the blank and positive from the stack with no layer, so the calculation doesn't show which way it moves a threshold.", "threshold_shift_of_all_cells_V": {"mean": -0.199, "standard_error": 0.051, "cells": 126, "mean_from_the_stack_with_no_layer": 0.058}, "r2SCAN": {"vacuum_step_hafnia_less_silica_eV": -0.588, "slab_gap_eV": 2.706, "highest_filled_state_shares": {"O": 0.95, "Si": 0.0, "Hf": 0.04, "Ta": 0.01, "V": 0.0}, "lowest_empty_state_shares": {"O": 0.29, "Si": 0.0, "Hf": 0.02, "Ta": 0.03, "V": 0.67}, "threshold_shift_V": -1.093, "largest_force_left_eV_per_angstrom": 0.085, "dopants": {"Ta": {"effective_coordination_number": 4.46, "oxygen_bond_angstrom": 1.905, "share_of_its_oxygens_on_Si": 0.28, "share_of_its_oxygens_on_Hf": 0.36}, "V": {"effective_coordination_number": 3.83, "oxygen_bond_angstrom": 1.723, "share_of_its_oxygens_on_Si": 0.12, "share_of_its_oxygens_on_Hf": 0.25}}, "Si_O_Si_bridges": 44, "oxygens_on_one_Si": 8, "O_O_bonds": 0}, "structure_from_the_learned_potentials": {"cell_angstrom": [10.5, 10.5, 30.0], "elements": "O O Si O O Si O Si Si O O O Si O O O O O O O O O O Si O O O O O Si Si O Si Si O O O O Si O O O O Si Si O Si Si Si O O Si Si O Si O O O Si O O O Si O Si O O Si O O O Si O O Hf O O O Hf O Hf O O O O O O Hf O O Hf O O O O O Hf O Hf O Hf O Hf O Hf Hf O Hf Hf Hf O Hf O O Hf O O Hf O Hf O Hf O O O O O O O O Hf Hf O Hf O O O O Hf O Hf O O O O Ta O Ta V O O O O Ta O O O O O O O O O V O Ta Ta O O O Ta O", "tags": "1011100100000111101111000110011001011110001000101000001011010010000110101212212112111221121111211222112222122221212121221122122111121112222112121111111111111111111111111111", "positions_angstrom": [[7.402, 6.47, 11.395], [4.267, 9.809, 8.847], [1.697, 1.252, 11.772], [7.294, 2.881, 16.137], [0.085, 1.494, 11.62], [1.011, 0.326, 6.8], [6.202, 9.382, 6.926], [7.092, 0.108, 11.975], [4.406, 6.244, 7.268], [1.91, 1.123, 5.698], [3.037, 5.492, 7.659], [6.726, 3.792, 5.239], [10.164, 8.204, 6.687], [1.201, 6.472, 9.892], [8.39, 0.61, 12.81], [1.894, 10.358, 12.593], [8.44, 3.02, 11.798], [7.624, 4.59, 7.657], [2.475, 8.963, 10.482], [5.771, 0.181, 12.86], [2.18, 2.553, 12.614], [2.46, 1.023, 10.326], [8.337, 10.475, 7.917], [10.288, 6.881, 9.228], [7.386, 8.302, 8.965], [1.664, 3.928, 9.333], [7.416, 9.117, 11.419], [5.408, 3.419, 7.52], [9.9, 5.67, 8.222], [2.516, 8.916, 12.119], [4.913, 9.66, 13.785], [10.489, 1.35, 7.505], [3.357, 1.663, 6.225], [1.346, 4.987, 10.51], [8.288, 2.269, 6.585], [10.347, 4.78, 11.247], [2.615, 4.866, 11.501], [3.773, 4.136, 13.917], [7.776, 7.85, 10.501], [9.252, 4.658, 5.735], [2.946, 2.609, 7.506], [0.332, 9.541, 6.074], [4.006, 8.794, 12.748], [2.288, 4.052, 7.834], [7.985, 3.82, 6.267], [8.599, 2.178, 9.221], [7.608, 2.545, 10.424], [4.647, 9.438, 7.306], [2.759, 10.169, 9.419], [0.233, 6.815, 6.052], [1.908, 10.267, 8.024], [6.268, 4.406, 8.51], [8.918, 1.454, 7.823], [4.84, 5.424, 5.903], [2.512, 4.132, 12.957], [10.433, 8.205, 8.301], [1.709, 7.613, 12.611], [6.61, 3.756, 9.962], [7.622, 9.087, 7.58], [9.345, 7.364, 10.443], [4.16, 0.255, 6.453], [5.475, 5.844, 8.477], [9.395, 1.868, 12.657], [4.175, 7.852, 7.059], [10.364, 5.351, 6.69], [8.543, 8.26, 6.527], [1.026, 4.237, 6.833], [0.983, 6.674, 13.713], [5.968, 8.809, 14.629], [4.233, 2.712, 5.309], [6.829, 1.182, 10.778], [5.255, 3.833, 5.924], [8.054, 4.243, 20.607], [6.677, 0.796, 24.701], [7.026, 2.508, 20.448], [6.68, 4.295, 24.711], [1.426, 0.794, 24.702], [8.161, 4.974, 17.446], [2.721, 9.536, 24.332], [2.838, 7.612, 17.691], [7.276, 6.116, 20.643], [9.447, 2.544, 22.942], [5.553, 0.872, 21.092], [1.064, 5.422, 18.629], [2.748, 4.332, 21.073], [9.118, 7.796, 24.754], [6.725, 6.042, 22.749], [4.249, 4.567, 19.685], [5.58, 4.018, 21.053], [6.722, 9.546, 22.744], [1.444, 5.879, 20.615], [0.247, 0.88, 21.061], [3.173, 9.237, 19.765], [5.531, 7.893, 21.11], [6.726, 2.552, 22.747], [10.344, 7.352, 17.362], [9.599, 4.296, 18.827], [1.474, 6.04, 22.749], [2.724, 2.54, 24.335], [6.678, 7.797, 24.703], [6.776, 9.576, 20.675], [5.824, 6.071, 19.314], [7.973, 9.542, 24.328], [4.194, 9.538, 22.942], [0.06, 0.794, 23.228], [7.974, 2.542, 24.332], [8.039, 8.844, 17.829], [7.974, 6.042, 24.334], [2.722, 6.037, 24.337], [0.059, 7.792, 23.228], [3.867, 7.79, 24.759], [4.168, 0.679, 19.506], [3.872, 4.288, 24.761], [5.926, 1.968, 18.639], [5.308, 7.79, 23.231], [0.59, 7.772, 20.961], [4.196, 6.04, 22.949], [9.725, 1.067, 19.139], [1.425, 7.789, 24.704], [0.062, 4.293, 23.232], [3.303, 6.403, 19.971], [1.478, 9.669, 20.67], [9.118, 0.79, 24.753], [9.445, 9.544, 22.936], [3.455, 2.613, 19.425], [3.866, 0.784, 24.755], [1.476, 2.55, 22.748], [5.575, 9.639, 19.1], [0.237, 4.278, 21.039], [2.734, 0.808, 20.951], [4.496, 7.801, 19.089], [5.313, 4.292, 23.236], [4.321, 4.416, 17.702], [1.776, 2.605, 20.666], [2.304, 2.62, 15.95], [4.198, 2.542, 22.948], [1.472, 9.541, 22.745], [9.122, 4.291, 24.755], [5.308, 0.79, 23.229], [0.143, 9.695, 19.115], [9.46, 8.045, 18.943], [1.429, 4.292, 24.71], [8.1, 8.084, 20.576], [9.446, 6.043, 22.945], [9.956, 2.299, 14.114], [7.492, 5.085, 15.751], [9.886, 6.752, 13.183], [1.528, 6.587, 17.016], [6.265, 1.795, 16.873], [3.378, 0.401, 17.55], [5.669, 4.973, 15.571], [10.323, 3.761, 16.717], [2.455, 5.191, 16.083], [0.278, 2.206, 15.9], [3.945, 0.009, 14.76], [1.309, 5.062, 13.616], [8.224, 4.811, 13.878], [9.882, 1.098, 17.05], [0.523, 2.592, 19.073], [4.732, 2.194, 16.079], [8.432, 2.597, 18.874], [1.193, 7.241, 15.169], [7.634, 6.987, 15.691], [3.022, 0.868, 15.986], [8.09, 0.638, 20.385], [3.922, 4.076, 15.929], [6.791, 8.578, 16.395], [9.139, 6.148, 19.586], [5.413, 7.822, 17.221], [1.462, 0.4, 15.66], [8.873, 5.522, 12.278], [6.634, 0.184, 16.474]]}, "structure_after_r2SCAN": {"cell_angstrom": [10.5, 10.5, 30.0], "elements": "O O Si O O Si O Si Si O O O Si O O O O O O O O O O Si O O O O O Si Si O Si Si O O O O Si O O O O Si Si O Si Si Si O O Si Si O Si O O O Si O O O Si O Si O O Si O O O Si O O Hf O O O Hf O Hf O O O O O O Hf O O Hf O O O O O Hf O Hf O Hf O Hf O Hf Hf O Hf Hf Hf O Hf O O Hf O O Hf O Hf O Hf O O O O O O O O Hf Hf O Hf O O O O Hf O Hf O O O O Ta O Ta V O O O O Ta O O O O O O O O O V O Ta Ta O O O Ta O", "tags": "1011100100000111101111000110011001011110001000101000001011010010000110101212212112111221121111211222112222122221212121221122122111121112222112121111111111111111111111111111", "positions_angstrom": [[7.352, 6.375, 11.261], [4.267, 9.809, 8.847], [1.599, 1.167, 11.719], [7.146, 2.774, 15.956], [-0.018, 1.365, 11.53], [1.011, 0.326, 6.8], [6.202, 9.382, 6.926], [6.988, 0.043, 11.91], [4.406, 6.244, 7.268], [1.91, 1.123, 5.698], [3.037, 5.492, 7.659], [6.726, 3.792, 5.239], [10.164, 8.204, 6.687], [1.193, 6.435, 9.871], [8.272, 0.555, 12.761], [1.793, 10.26, 12.514], [8.382, 2.956, 11.744], [7.624, 4.59, 7.657], [2.409, 8.901, 10.393], [5.617, 0.133, 12.717], [2.04, 2.483, 12.546], [2.432, 0.977, 10.312], [8.337, 10.475, 7.917], [10.288, 6.881, 9.228], [7.386, 8.302, 8.965], [1.626, 3.883, 9.296], [7.338, 9.036, 11.418], [5.408, 3.419, 7.52], [9.9, 5.67, 8.222], [2.414, 8.824, 12.028], [4.812, 9.568, 13.65], [10.489, 1.35, 7.505], [3.357, 1.663, 6.225], [1.287, 4.935, 10.467], [8.288, 2.269, 6.585], [10.286, 4.702, 11.154], [2.567, 4.795, 11.434], [3.696, 4.037, 13.788], [7.753, 7.803, 10.482], [9.252, 4.658, 5.735], [2.946, 2.609, 7.506], [0.332, 9.541, 6.074], [3.905, 8.678, 12.634], [2.288, 4.052, 7.834], [7.985, 3.82, 6.267], [8.599, 2.178, 9.221], [7.55, 2.487, 10.383], [4.647, 9.438, 7.306], [2.749, 10.141, 9.406], [0.233, 6.815, 6.052], [1.908, 10.267, 8.024], [6.268, 4.406, 8.51], [8.918, 1.454, 7.823], [4.84, 5.424, 5.903], [2.414, 4.052, 12.871], [10.433, 8.205, 8.301], [1.574, 7.532, 12.476], [6.577, 3.722, 9.945], [7.622, 9.087, 7.58], [9.336, 7.372, 10.426], [4.16, 0.255, 6.453], [5.475, 5.844, 8.477], [9.311, 1.778, 12.575], [4.175, 7.852, 7.059], [10.364, 5.351, 6.69], [8.543, 8.26, 6.527], [1.026, 4.237, 6.833], [0.858, 6.592, 13.582], [5.922, 8.714, 14.415], [4.233, 2.712, 5.309], [6.787, 1.108, 10.685], [5.255, 3.833, 5.924], [7.865, 4.167, 20.397], [6.48, 0.73, 24.483], [6.848, 2.425, 20.25], [6.483, 4.23, 24.493], [1.229, 0.728, 24.484], [7.893, 4.866, 17.394], [2.524, 9.47, 24.115], [2.643, 7.535, 17.514], [7.087, 6.05, 20.436], [9.25, 2.478, 22.724], [5.366, 0.803, 20.879], [0.902, 5.315, 18.444], [2.551, 4.269, 20.884], [8.922, 7.73, 24.536], [6.528, 5.976, 22.531], [4.063, 4.512, 19.519], [5.405, 3.956, 20.846], [6.525, 9.48, 22.526], [1.264, 5.816, 20.418], [0.06, 0.816, 20.842], [2.997, 9.167, 19.578], [5.334, 7.83, 20.892], [6.529, 2.486, 22.529], [10.142, 7.223, 17.184], [9.411, 4.212, 18.703], [1.277, 5.974, 22.531], [2.527, 2.474, 24.117], [6.481, 7.731, 24.485], [6.586, 9.503, 20.464], [5.633, 6.014, 19.113], [7.776, 9.476, 24.11], [3.997, 9.472, 22.724], [-0.137, 0.728, 23.01], [7.777, 2.476, 24.114], [7.875, 8.773, 17.66], [7.777, 5.977, 24.116], [2.526, 5.972, 24.119], [-0.138, 7.727, 23.01], [3.67, 7.724, 24.542], [3.979, 0.605, 19.323], [3.675, 4.222, 24.543], [5.756, 1.864, 18.426], [5.111, 7.724, 23.014], [0.388, 7.71, 20.732], [3.999, 5.974, 22.731], [9.542, 0.978, 18.945], [1.228, 7.724, 24.486], [-0.134, 4.227, 23.014], [3.112, 6.344, 19.774], [1.295, 9.6, 20.46], [8.921, 0.724, 24.535], [9.248, 9.478, 22.718], [3.286, 2.544, 19.252], [3.669, 0.719, 24.537], [1.279, 2.484, 22.53], [5.388, 9.57, 18.887], [0.044, 4.196, 20.805], [2.54, 0.736, 20.749], [4.315, 7.738, 18.88], [5.116, 4.226, 23.018], [4.212, 4.271, 17.555], [1.594, 2.536, 20.454], [2.16, 2.551, 15.843], [4.002, 2.476, 22.73], [1.275, 9.475, 22.528], [8.925, 4.225, 24.537], [5.111, 0.724, 23.012], [-0.023, 9.622, 18.893], [9.304, 7.962, 18.775], [1.232, 4.227, 24.492], [7.906, 8.012, 20.365], [9.249, 5.977, 22.727], [9.884, 2.257, 13.994], [7.35, 4.923, 15.663], [9.763, 6.63, 13.079], [1.345, 6.49, 16.854], [6.105, 1.679, 16.68], [3.165, 0.315, 17.38], [5.531, 4.88, 15.433], [10.088, 3.755, 16.516], [2.319, 5.107, 15.932], [0.136, 2.177, 15.79], [3.825, -0.137, 14.646], [1.203, 4.987, 13.499], [8.101, 4.692, 13.766], [9.693, 1.035, 16.854], [0.358, 2.495, 18.835], [4.575, 2.08, 15.873], [8.258, 2.504, 18.698], [1.051, 7.185, 15.022], [7.491, 6.835, 15.574], [2.866, 0.784, 15.812], [7.903, 0.556, 20.199], [3.787, 3.984, 15.796], [6.665, 8.448, 16.21], [8.977, 6.076, 19.426], [5.233, 7.752, 17.0], [1.302, 0.358, 15.44], [8.766, 5.381, 12.189], [6.451, 0.074, 16.298]]}, "run_times": ["melt and quench of 2 cells with the learned potential PET-MAD, 64 runs (172 atoms): 2,149 to 5,078 s each on 4 vCPUs (AMD EPYC, Intel Xeon).", "r²SCAN relaxation, 128 runs (172 atoms): 144 to 738 s each on 16 vCPUs (AMD EPYC, Intel Xeon).", "HSE06 single point, 4 runs (172 atoms): 580 to 1,245 s each on 16 vCPUs (AMD EPYC, Intel Xeon)."]}